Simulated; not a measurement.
{"formula": "Ca2Sb", "space_group": "P4/nmm", "property": "orbital make-up of the electronic states", "method": {"name": "r²SCAN+rVV10, with Löwdin's projections of the states", "program": "our DFT code", "known_error": "In our tests on 61 crystals, our DFT code and VASP agreed within 0.05 eV on a centre and 1 point on a share nine times in ten, but another choice of orbitals often changes a share by 10 to 60% of itself, and typically moves a centre by 0.1 eV, or by 0.3 for an early metal's d and 0.7 for a metal's p."}, "notes": ["Our DFT code projects the states on free atoms' orbitals, made orthogonal by Löwdin's method, and our own script averages over energy, so counts and shares are approximate.", "A shell's centre is the mean energy of the middle 80% of its filled states, over all its element's atoms, and its marks are the means around their 10% and 90% points. Its count includes its share of the bonds, so a formally empty shell has one too.", "Energies are from the Fermi level, and states are counted down to −17 eV. A shell may have gaps between its marks, so its centre is a mean and needn't be a level. Weight in a distant band can pull a mark far out, and the centre too.", "Densities of states are of both spins, and are converged to about 5%, except beside narrow peaks and in dips. Those at the Fermi level are averaged over about 0.1 eV, so beside a steep edge they take in its tail.", "The rest of the states lies in shells that aren't named, such as most elements' outer s, or in no orbital, as between the atoms. Most metals' empty p shells aren't projected on, so their neighbours' counts and shares take in part of that weight.", "The empty d shell of Ca is projected on for the shares, and not for the counts.", "The d shell of Ca is wide enough to take in part of the neighbours' states, so its weight at the Fermi level can be too high.", "These states are calculated without spin–orbit coupling, which would split Sb 5p."], "caution": "The crystal's structure or ground state is in some doubt; see the notes after the results.", "values": {"filled_shells": {"Sb 5s": {"electrons_per_atom": 1.8, "centre_eV": -9.65, "lower_mark_eV": -9.9, "upper_mark_eV": -8.5}, "Sb 5p": {"electrons_per_atom": 4.9, "centre_eV": -2.8, "lower_mark_eV": -3.9, "upper_mark_eV": -1.9}}, "states_at_the_fermi_level_per_eV_per_atom": 0.12, "mean_states_per_eV_per_atom_in_ranges_from_the_fermi_level": {"−1.5 to 0 eV": 0.22, "−0.3 to 0 eV": 0.12, "0 to 0.3 eV": 0.24, "0 to 1.5 eV": 0.8}, "shares_at_the_fermi_level_percent": {"Ca 3d": 65, "Sb 5p": 14, "Sb 5s": 1, "the rest": 21}, "states_at_the_fermi_level_per_eV_per_atom_of_its_element": {"Ca 3d": 0.12, "Sb 5s": 0.005, "Sb 5p": 0.049}}, "structure": {"origin_choice": 2, "cell": {"a": 4.676, "c": 8.452}, "sites": [["Ca", "2a", 0.75, 0.25, 0], ["Ca", "2c", 0.25, 0.25, 0.354], ["Sb", "2c", 0.25, 0.25, 0.7303]], "relaxed_in": "r²SCAN+rVV10", "starting_structure": "a calculated one from the Alexandria database"}, "ground_state": {"method": "r²SCAN+rVV10", "program": "our DFT code", "energy_above_hull_meV_per_atom": 57, "magnetic_order": "ferromagnetic", "kind_of_order_is_decided_in_this_method": false}, "notes_on_the_results": {"notes": ["Within 1.5 eV of the Fermi level the density of states, per eV and atom and averaged over about 0.1 eV, is highest (1.33) at +0.55 eV. Within 1.5 eV of the Fermi level it is lowest (0.036) at the lower end of that range.", "The remaining notes are on the crystal's structure and ground state.", "The crystal lies 57 meV per atom above another structure of this formula, one from the Materials Project in space group I4/mmm.", "The magnetic order is undecided, since the lowest states are too close to rank with confidence. DFT often gives a metal weak moments that the real one lacks, so this one's may not be real."]}, "run_times": {"this_property": ["Our DFT code, r²SCAN+rVV10 single point with density of states, 2 runs (6 atoms, 320 k-points, 1,568-point k-mesh for the density of states, spin-polarised): 41 to 46 s each on 16 vCPUs (Intel Xeon).", "Of these, the runs added for the analysis of the shells (methods run: r²SCAN+rVV10) used 12 vCPU-minutes.", "Of these, the runs added for the analysis of the Fermi level (methods run: r²SCAN+rVV10) used 11 vCPU-minutes.", "A calculation may also rest on runs that weren't added for it."]}}